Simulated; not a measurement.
{"formula": "InTaO3", "space_group": "C2/m", "property": "orbital make-up of the electronic states", "method": {"name": "r²SCAN, with Löwdin's projections of the states", "program": "our DFT code", "known_error": "In our tests on 61 crystals, our DFT code and VASP agreed within 0.05 eV on a centre and 1 point on a share nine times in ten, but another choice of orbitals often changes a share by 10 to 60% of itself, and typically moves a centre by 0.1 eV, or by 0.3 for an early metal's d and 0.7 for a metal's p."}, "notes": ["Our DFT code projects the states on free atoms' orbitals, made orthogonal by Löwdin's method, and our own script averages over energy, so counts and shares are approximate.", "A shell's centre is the mean energy of the middle 80% of its filled states, over all its element's atoms, and its marks are the means around their 10% and 90% points. Its count includes its share of the bonds, so a formally empty shell has one too.", "What a shell has below the lowest energy that is counted, as in the 2s bands of N, O and F, is left out, so its count can be short.", "Energies are from the valence-band top, and states are counted down to −12 eV, or −17 for In 5s. A shell may have gaps between its marks, so its centre is a mean and needn't be a level. Weight in a distant band can pull a mark far out, and the centre too.", "The shares of the highest filled and the lowest empty state are means over any states that are degenerate with them. Those within 0.3 eV can differ, since a flatter band nearby can outweigh that state.", "The rest of the states lies in shells that aren't named, such as most elements' outer s, or in no orbital, as between the atoms. Most metals' empty p shells aren't projected on, so their neighbours' counts and shares take in part of that weight.", "These states are calculated without spin–orbit coupling, which would split In 5p and Ta 5d.", "The remaining notes are on the crystal's structure and ground state.", "The gap of an oxide of Zn, Cd, In or tetravalent Sn in r²SCAN is often half the real one."], "values": {"filled_shells": {"In 5s": {"electrons_per_atom": 1.6, "centre_eV": -2.44, "lower_mark_eV": -6.0, "upper_mark_eV": -0.2}, "In 5p": {"electrons_per_atom": 0.7, "centre_eV": -2.96, "lower_mark_eV": -5.8, "upper_mark_eV": -0.5}, "Ta 5d": {"electrons_per_atom": 2.3, "centre_eV": -5.18, "lower_mark_eV": -6.6, "upper_mark_eV": -3.1}, "O 2p": {"electrons_per_atom": 4.9, "centre_eV": -3.88, "lower_mark_eV": -6.2, "upper_mark_eV": -2.1}}, "shares_within_0.3_eV_of_the_valence_band_top_percent": {"In 5s": 58, "O 2p": 23, "In 5p": 13, "Ta 5d": 3, "the rest": 2}, "shares_within_0.3_eV_of_the_conduction_band_bottom_percent": {"In 5p": 77, "Ta 5d": 9, "O 2p": 5, "In 5s": 2, "the rest": 7}, "shares_of_the_highest_filled_state_percent": {"In 5s": 63, "O 2p": 21, "In 5p": 12, "Ta 5d": 3, "the rest": 2}, "shares_of_the_lowest_empty_state_percent": {"In 5p": 82, "Ta 5d": 5, "O 2p": 3, "In 5s": 1, "the rest": 9}}, "structure": {"cell": {"a": 9.546, "b": 8.369, "c": 8.651, "beta": 100.04}, "sites": [["In", "4g", 0, 0.2197, 0], ["In", "4i", 0.2615, 0, 0.7546], ["Ta", "4h", 0, 0.2975, 0.5], ["Ta", "4i", 0.233, 0, 0.3145], ["O", "4i", 0.1251, 0, 0.1138], ["O", "4i", 0.3794, 0, 0.5508], ["O", "8j", 0.1167, 0.1584, 0.4103], ["O", "8j", 0.1321, 0.3294, 0.7022]], "relaxed_in": "r²SCAN", "starting_structure": "a calculated one from the Open Quantum Materials Database"}, "ground_state": {"method": "r²SCAN", "program": "our DFT code", "energy_above_hull_meV_per_atom": 79, "magnetic_order": "none"}, "run_times": {"this_property": ["Our DFT code, r²SCAN single point with density of states (20 atoms, 48 k-points, 567-point k-mesh for the density of states): 25 s on 16 vCPUs (AMD EPYC)."]}}